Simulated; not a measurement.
{"formula": "Mn(BF4)F", "space_group": "C2/c", "property": "effective masses", "method": {"name": "r²SCAN+U without spin–orbit coupling or phonons, as the bare bands' conductivity masses, averaged over each edge's carriers at 300 K", "program": "The DFT code and BoltzTraP2 26.3.1"}, "notes": ["A carrier's mass is the harmonic mean over directions.", "The distance to the next band is the least at one k-point, among the states within 0.1 eV of the edge.", "The moments are held in their order, which a real crystal may have lost at 300 K. Another order, even of nearly the same energy, can halve or double a heavy mass.", "Values are capped at 50 mₑ. A heavier mass is only rough, and the interpolation's noise can make it far too light.", "These masses can depend strongly on the U, and with the same U two codes differed by a quarter in one of our tests. Real carriers in such a crystal may hop as small polarons, which are left out.", "Coordinates of k are in the reciprocal axes of the conventional cell.", "The remaining notes are on the crystal's structure and ground state.", "In our tests on five chlorides and bromides, the gap in r²SCAN with a U was up to 1.5 eV too narrow. We have tested no fluoride, whose gap may be several eV too narrow.", "r²SCAN+U can choose the wrong magnetic order, or give one to a crystal that really has none."], "caution": "Some of these results are doubtful; see the notes after them.", "values": {"electron_mass_mₑ": 0.66, "electron_masses_by_direction_mₑ": {"at 29° from c": 0.65, "at 29° from the normal to the bc plane": 0.65, "along b": 0.69}, "electron_density_of_states_mass_mₑ": 0.66, "effective_density_of_conduction_states_at_300_K_per_cm3": 1.3e+19, "conduction_bottom_at": "Γ", "distance_to_the_next_conduction_band_of_its_spin_eV": 0.37, "hole_mass_mₑ": 8.8, "hole_masses_by_direction_mₑ": {"at 2° from c": 3.3, "along b": 48, "at 2° from the normal to the bc plane": "over 50"}, "hole_density_of_states_mass_mₑ": 13, "effective_density_of_valence_states_at_300_K_per_cm3": 1.2e+21, "valence_top_at": "zone-boundary point k = (1, 0, −0.5)", "distance_to_the_next_valence_band_of_its_spin_eV": 1.08}, "structure": {"cell": {"a": 7.731, "b": 7.23, "c": 7.581, "beta": 119.98}, "sites": [["Mn", "4a", 0, 0, 0], ["B", "4e", 0, 0.402, 0.25], ["F", "4e", 0, 0.9201, 0.25], ["F", "8f", 0.0135, 0.2902, 0.4082], ["F", "8f", 0.1699, 0.5134, 0.3256]], "relaxed_in": "r²SCAN+U (U = 1.7 eV on Mn)", "starting_structure": "a calculated one from the Alexandria database"}, "ground_state": {"method": "r²SCAN+U", "program": "dft", "energy_above_hull_meV_per_atom": 15, "magnetic_order": "antiferromagnetic"}, "notes_on_the_results": {"notes": ["Holes, whose edge lies at the zone-boundary point k = (1, 0, −0.5): 3.31 mₑ at 2° from c, 47.9 along b and 52 at 2° from the normal to the bc plane, with a harmonic mean of 8.77. Their density-of-states mass, with all bands and valleys, is 13.0 mₑ. At the edge's own wavevector, the next band of its spin lies 1.24 eV lower. Among the states within 0.1 eV of the edge, that vertical distance falls to about 1.08 eV."], "on_the_method": {"known_error": "We have no test on magnets or on bands as narrow as its holes', whose masses depend strongly on the functional and the U, and whose real carriers often hop as small polarons."}}, "run_times": {"this_property": ["r²SCAN+U single point with band energies, 5 runs (14 atoms, 200 k-points, spin-polarised): from 13 s (bands at 148 k-points) to 23 s (bands at 320 k-points) on 16 vCPUs (AMD EPYC), summing to 1.7 min.", "BoltzTraP2, band interpolation and Boltzmann transport (14 atoms, 6 bands, 666 irreducible k-points): 13 s on 4 vCPUs (AMD EPYC).", "Together these used 28 vCPU-minutes."]}}